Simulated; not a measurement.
{"formula": "Zr3GeTe3", "space_group": "I4_132", "property": "relaxed structure and formation energy", "method": {"name": "r²SCAN+rVV10", "program": "dft"}, "notes": ["A learned potential took the relaxation's first steps, and DFT finished it. No distortion of lower symmetry was looked for, except any that an order of spins or orbitals brings, so the crystal may be unstable against one.", "The values with spin–orbit coupling rest on a further run, with no atom moved. All the others leave it out.", "The hull is built from a list of measured and predicted phases of these elements, in the same method. Most of those were relaxed by a learned potential and then loosely by DFT, which in a few left the potential's cell as it was.", "In our tests the cohesive energies of 22 transition metals missed by 0.4 eV per atom on average, and a compound carries its elements' errors in proportion.", "The states at the Fermi level are averaged over about 0.1 eV.", "The formation energy is relative to ω-Zr (lower in r²SCAN+rVV10 than its usual form), diamond Ge and trigonal Te.", "Our list of phases has no other structure of this formula, so none was compared."], "values": {"formation_energy_eV_per_atom": -1.051, "energy_above_hull_meV_per_atom": 0, "cohesive_energy_eV_per_atom": 5.27, "band_gap_eV": 0.0, "states_at_fermi_level_per_eV_per_atom": 0.39, "unenhanced_sommerfeld_coefficient_mJ_per_K2_per_mol_of_atoms": 0.92, "density_g_per_cm3": 6.74, "volume_Å3_per_atom": 25.65, "magnetic_order": "none", "formation_energy_with_spin_orbit_eV_per_atom": -1.048, "band_gap_with_spin_orbit_eV": 0.0, "states_at_fermi_level_with_spin_orbit_per_eV_per_atom": 0.39, "dimensions_of_bonding": 3, "is_polar": false, "nearest_neighbours_Å": {"Zr–Ge": 2.69, "Zr–Te": 2.92}, "neighbours": {"Zr": "2 Ge at 2.69 Å, 4 Te (2 at 2.92 and 2 at 2.96 Å) and 1 Zr at 3.62 Å [ZrTe₄, all to one side, with angles of 82, 84, 89 and 170°]", "Ge": "6 Zr at 2.69 Å [octahedron, angles 84 to 93°]", "Te": "4 Zr (2 at 2.92 and 2 at 2.96 Å)"}, "shortest_distances_of_other_pairs_Å": {"Ge–Ge": 3.99}, "lowest_mixture_of_other_formulas": [{"formula": "Zr5Te8", "space_group": "C2/m", "share_of_atoms": 0.696, "formation_energy_eV_per_atom": -1.08, "structure_is_by_analogy": true}, {"formula": "Zr5Ge4", "space_group": "P4_12_12", "share_of_atoms": 0.161, "formation_energy_eV_per_atom": -0.949, "structure_is_from": "the Materials Project"}, {"formula": "ZrGe", "space_group": "Pnma", "share_of_atoms": 0.143, "formation_energy_eV_per_atom": -0.906, "structure_is_from": "the Materials Project"}], "energy_above_that_mixture_meV_per_atom": -17}, "structure": {"cell": {"a": 11.284}, "sites": [["Zr", "24g", 0.125, 0.1133, 0.3633], ["Ge", "8a", 0.125, 0.125, 0.125], ["Te", "24h", 0.125, 0.3826, 0.8674]], "relaxed_in": "r²SCAN+rVV10", "before_relaxation": {"source": "a calculated one from the Alexandria database", "space_group": "I4_132", "cell": {"a": 11.335}, "sites": [["Zr", "24g", 0.125, 0.1136, 0.3636], ["Ge", "8a", 0.125, 0.125, 0.125], ["Te", "24h", 0.125, 0.3833, 0.8667]]}}, "notes_on_the_results": {"notes": ["Through its 4 Te, Zr shares edges with 2 Zr, and corners with 8 Zr (Zr–Te–Zr 82 to 172°). That count leaves out Ge.", "The relaxed crystal is itself among the listed phases, one from Alexandria.", "No lower state came from starting with parallel or opposed spins. The first, coarse run had moments, which died in the relaxation."], "on_the_method": {"known_error": "On compounds with a large volume per atom in our tests, it missed measured formation enthalpies by 0.06 eV per atom and volumes by 1.7% on average. Its competing phases and elements may have used any of our builds. Put on one zero, their energies agreed within 0.13 meV per atom in nine of ten, but about one magnetic run in fifty ended in another state."}}, "run_times": {"relaxation_and_ground_state": ["The learned potential PET-MAD, first guess at the structure, which DFT may not use (28 atoms): 16 s on 4 vCPUs (Intel Xeon).", "r²SCAN+rVV10 single point, 12 runs: from 9 s (28 atoms, 4×4×4 k-mesh, light settings) to 77 s (28 atoms, 4×4×4 k-mesh, spin-polarised, light settings) on 16 vCPUs, summing to 6.3 min.", "r²SCAN+rVV10 relaxation, 2 runs (28 atoms, 4×4×4 k-mesh, spin-polarised, 5 steps): 34 to 47 s each on 16 vCPUs.", "r²SCAN+rVV10 single point with band energies (28 atoms, 4×4×4 k-mesh, bands at 32 k-points): 2.2 min on 16 vCPUs (Intel Xeon).", "r²SCAN+rVV10 single point with density of states (28 atoms, 3×3×3 k-mesh, 6×6×6 k-mesh for the density of states): 14 s on 16 vCPUs (Intel Xeon).", "r²SCAN+rVV10+SOC single point with density of states (28 atoms, 3×3×3 k-mesh, 6×6×6 k-mesh for the density of states): 67 s on 16 vCPUs (Intel Xeon).", "Together these used 3.0 vCPU-hours."]}}